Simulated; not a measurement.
{"formula": "Sr3WN4", "space_group": "Pmn2_1", "property": "point defect", "of": {"defect": "V on W's site"}, "method": {"name": "r²SCAN supercell at one k-point, searched from several starting structures in PBEsol, corrected for its size, and set against HSE06's band edges", "program": "VASP 6.6.1, with our DFT code for the band edges and the permittivity, and pydefect 0.10.1 for the correction", "known_error": "Twenty-nine levels of Ti to Cu, nearly all in tetrahedral semiconductors, were 0.2 eV from measured ones on average, but both in gaps of over 3.5 eV were 0.8 too high, and localised holes were up to 0.8 eV too deep; formation energies were 0.5 eV off for Schottky and Frenkel pairs, nearly all in halides, and a like calculation of neutral oxygen vacancies was 0.8 eV off."}, "notes": ["Charges from +1 to −1 were calculated, in a supercell of 64 atoms whose images lie 11.4 Å apart. There, at one mean-value k-point, away from Γ, VASP relaxed 13 defect structures with PBEsol, and then, with r²SCAN, the best at each charge that the defect held. A relaxation stops, often at its first step in the second functional, once it is predicted to gain under 4 meV more in the first or 8 meV in the second, and that gain is counted. One that runs out of steps may have up to 50 meV left. The size correction (after Kumagai and Oba) uses a static permittivity of 8.9 to 11.7 by axis.", "Where V has a partly filled d or f shell, its levels are less sure, since r²SCAN misplaces such a shell.", "The remaining notes are on the crystal's structure and ground state.", "The gap in r²SCAN is typically 20 to 30% too narrow, by our tests."], "caution": "Some of these results are doubtful; see the notes after them.", "values": {"host_band_gap_eV": 3.13, "stable_charges": [1, 0, -1], "transition_levels": [{"charges": "+1/0", "above_valence_band_eV": null, "below_conduction_band_eV": null}, {"charges": "0/-1", "above_valence_band_eV": 1.21, "below_conduction_band_eV": 1.92, "kind": "hole localised at the defect"}], "formation_energy_with_fermi_level_at_valence_band_top_eV": {"+1": 1.57, "0": 1.84, "-1": 3.05}, "formation_energy_with_fermi_level_in_mid_gap_eV": 1.49, "growth_for_these_energies": {"favours_the_defect": "most", "chemical_potentials_from_elements_at_0_K_eV": {"V": -3.91, "W": -3.26}, "in_equilibrium_with": ["N₂ gas at 1000 K and 1 bar", "solid Sr₅VN₅ (structure by analogy)", "solid Sr₂VN₃ from the Materials Project"]}, "unpaired_electrons": {"+1": 2, "0": 1, "-1": 0}}, "structure": {"cell": {"a": 7.922, "b": 6.885, "c": 5.69}, "sites": [["Sr", "2a", 0, 0.1437, 0], ["Sr", "4b", 0.2433, 0.3255, 0.4989], ["W", "2a", 0, 0.821, 0.4662], ["N", "2a", 0, 0.0878, 0.5459], ["N", "2a", 0, 0.8161, 0.142], ["N", "4b", 0.2023, 0.692, 0.5525]], "relaxed_in": "r²SCAN", "starting_structure": "a calculated one from the Open Quantum Materials Database"}, "ground_state": {"method": "r²SCAN", "program": "our DFT code", "energy_above_hull_meV_per_atom": 49, "magnetic_order": "none"}, "notes_on_the_results": {"notes": ["Aligned by the mean electrostatic potential, HSE06's valence-band top lies 0.49 eV below r²SCAN's, and its conduction-band bottom 0.16 eV above r²SCAN's, whose gap is 2.48 eV with the supercell's settings. These values leave out spin–orbit coupling, which hardly changes the ground state's gap. Unless it is said below, a deep level stays put while those edges move, so its depth changes by that edge's shift.", "The level (+1/0) isn't settled, since if the localised hole comes out too deep, it comes out too near the valence band. The crossing (+1/−1) doesn't depend on that, and lies 0.74 eV above the valence-band top. At the level (0/−1) the hole is localised on and around one N (one with 4 Sr and 1 V neighbours). Its energy is taken from the orbital that it empties, in the distorted cell with that orbital filled, since r²SCAN would spread it out, and moves with the valence-band top from r²SCAN to HSE06. In our tests holes that spread this far over their neighbours came out 0.2 to 0.3 eV too deep in a cell of the usual size.", "At a charge of −1, it has 4 N at 1.78 to 1.87 Å, where W had 4 N at 1.85 to 1.90 Å. At a charge of +1, with two unpaired electrons and 86% of the atoms' spin on four N and one V, it has 4 N at 1.77 to 1.84 Å, where W had 4 N at 1.85 to 1.90 Å. At a charge of 0 the defect has the localised hole. 33% of its orbital is on one N, with 50% in all on two more N nearby. The first N's bond to V, of 1.87 Å, shortens by 0.01 Å, and its 4 bonds to Sr, of 2.52 to 2.98 Å, lengthen by between 0.04 and 0.08 Å.", "The following capture's numbers are only for information, and aren't settled, since the carrier is loosely trapped, and in GaN such a one's emission came out 0.8 eV too low. At a charge of 0 the defect can capture an electron from the conduction-band bottom, which frees 1.92 eV. The atoms then move, by 1.7 amu^½ Å in mass-weighted distance, and give 0.39 eV to phonons, so the emission peaks at 1.53 eV. Of that relaxation, 0.21 eV is the correction for the cell's size, mostly for the ions' polarisation beyond it. The motion and its forces are only those within the cell. By the forces that set off that motion, the phonons' mean energy is 61 meV, and so the Huang–Rhys factor is 6.4. That makes the band 0.36 eV wide at half its height in the cold, and 0.40 eV at 300 K. The two states' parabolas cross 1.5 eV up, which is the classical barrier to capture without light. Any error in HSE06's gap passes into these energies.", "These numbers aren't settled, and are only for information. Counted from the valence-band top, the runs put the level (+1/0) at 0.27 eV.", "N₂ is taken as no richer than at 1000 K and 1 bar, and all else is at 0 K. With the Fermi level less than 0.08 eV below the conduction-band bottom its energy is below zero, so it would form until it had pushed the Fermi level back.", "Only the nearest neighbours are listed, so longer bonds may be left out. HSE06 often makes so wide a gap too narrow, by a few tenths of an eV or, in the widest, by over 2 eV, so levels may lie further from one edge or both than is given, and one just inside the true gap may be missed. The edges' error also passes into the formation energies of charged states, and of those with a shallow or localised carrier.", "The remaining notes are on the crystal's structure and ground state.", "The crystal lies 49 meV per atom above another structure of this formula, one built by analogy with a form of Sr₃MoN₄, in space group C2/c."]}, "run_times": {"this_property": ["Our DFT code, r²SCAN single point (16 atoms, 36 k-points): 10 s on 4 vCPUs (AMD EPYC).", "Our DFT code, HSE06 single point with band energies (16 atoms, 36 k-points, bands at 1 k-point): 65 s on 16 vCPUs (AMD EPYC).", "Our DFT code, r²SCAN single point with band energies (16 atoms, 90 k-points, bands at 4 k-points): 20 s on 4 vCPUs (AMD EPYC).", "Our DFT code, r²SCAN DFPT Γ-point phonons, permittivity and Born charges with their ground state (16 atoms, 48 k-points, further k-points of its own for the field's response): 57 s on 16 vCPUs (AMD EPYC).", "pydefect, finite-size charge corrections, 17 runs: 2 to 3 s each on 4 vCPUs (AMD EPYC), summing to 38 s.", "Its runs, timed or not, include those on the perfect crystal, and any on an element, but not those behind its hull of competing phases."]}}